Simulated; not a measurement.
{"formula": "In4GeS4", "space_group": "Pa-3", "property": "surface energy and band edges", "of": {"face": "(1 0 0)", "termination": "S, with 2 In at 0.27 Å beneath it as cut"}, "method": {"name": "r²SCAN on a slab, with HSE06 for the band edges that are marked so", "program": "dft", "known_error": "In our tests on ten faces, ionisation energies were on average 0.4 eV off in HSE06 and 0.8 in r²SCAN, and up to 1.1 and 1.7 too low (MgO), and seven faces' affinities 0.3 and 0.4 eV off on average, and up to 0.9 and 1.2; the surface energy is untested."}, "notes": ["Those differ slightly, which adds to the error of any difference between the runs, and can by itself fail a check.", "The band edges are the crystal's own, and leave out the face's states in the gap.", "The cut parts a slightly buckled plane of atoms, and a face that ends in the whole plane can have very different values.", "The cut breaks 10.6 In–S (2.49 to 2.56 Å) bonds per nm², for the two new faces together.", "The slab is bare and stoichiometric. A learned potential (PET-OMat) chose its cut and starting positions, from which r²SCAN relaxed it, with its middle held. A reconstruction may have been missed.", "The remaining notes are on the crystal's structure and ground state.", "The gap in r²SCAN is typically 20 to 30% too narrow, by our tests."], "caution": "Some of these results are doubtful; see the notes after them.", "values": {"surface_energy_J_per_m2": 0.64, "ionisation_energy_eV": 6.18, "electron_affinity_eV": 4.56, "ionisation_energy_hse06_eV": 6.43, "electron_affinity_hse06_eV": 4.42, "gap_at_face_eV": 1.4, "filled_surface_states_above_valence_top_eV": 0.22, "tensile_surface_stress_averaged_over_directions_N_per_m": -0.1, "outer_atoms_move_out_from_slab_middle_A": {"S": 0.23}}, "structure": {"cell": {"a": 12.304}, "sites": [["In", "8c", 0.2237, 0.2237, 0.2237], ["In", "24d", 0.0355, 0.5603, 0.7256], ["Ge", "8c", 0.1009, 0.1009, 0.1009], ["S", "8c", 0.4234, 0.4234, 0.4234], ["S", "24d", 0.0771, 0.7464, 0.1691]], "relaxed_in": "r²SCAN", "starting_structure": "a measured one from the Crystallography Open Database", "slab": {"atoms": 144, "thickness_A": 24.6, "surface_cell": {"a": 12.3, "b": 12.3, "gamma": 90.0}}}, "ground_state": {"method": "r²SCAN", "program": "dft", "energy_above_hull_meV_per_atom": 0, "magnetic_order": "none"}, "notes_on_the_results": {"notes": ["Relaxing forms new In–S bonds of 2.41 Å in place of severed ones.", "It moves In atoms by up to 1.1 Å, so the values are of a face that has rearranged, and may no longer end as it was cut.", "Another cut of this face gives 0.6 J/m²."]}, "run_times": {"this_property": ["The learned potential PET-OMat, first guess at the structure, which DFT may not use (72 atoms): 16 s on 4 vCPUs (AMD EPYC).", "The learned potential PET-OMat, screening and relaxations of candidate slabs, 5 runs: from 15 s (at most 128 atoms) to 10 min (at most 200 atoms, 4 faces) on 16 vCPUs, summing to 17 min.", "r²SCAN relaxation in a fixed cell, 10 runs (cell with vacuum): from 60 s (72 atoms, 4 k-points, 5 steps) to 15 min (216 atoms, 4 k-points, 10 steps) on 16 vCPUs, summing to 55 min.", "r²SCAN relaxation in a fixed cell (144 atoms, 9 k-points, cell with vacuum, 7 steps): 11 s on one H100 GPU.", "r²SCAN single point, 14 runs: from 25 s (72 atoms, 16 k-points) to 11 min (216 atoms, 16 k-points, cell with vacuum) on 16 vCPUs, summing to 46 min.", "r²SCAN single point, 4 runs (72 atoms): from 42 s (1 k-point, cell with vacuum) to 5.7 min (12 k-points) on 4 vCPUs (AMD EPYC), summing to 8.3 min.", "r²SCAN single point, 2 runs: 7 s (144 atoms, 16 k-points, cell with vacuum) and 11 s (72 atoms, 160 k-points) on one H100 GPU.", "r²SCAN single point with band energies, 7 runs: from 19 s (72 atoms, 4 k-points, bands at 1 k-point) to 15 min (216 atoms, 6 k-points, bands at 14 k-points, cell with vacuum) on 16 vCPUs, summing to 56 min.", "HSE06 single point (72 atoms, 4 k-points): 35 s on 32 vCPUs (AMD EPYC).", "HSE06 single point, 2 runs (72 atoms, 1 k-point, cell with vacuum): 5.2 to 6.6 min each on 16 vCPUs (AMD EPYC).", "HSE06 single point (144 atoms, 1 k-point, cell with vacuum): 26 min on 32 vCPUs (Intel Xeon).", "Together these used 64 vCPU-hours and 29 s of an H100.", "These runs were for 6 cuts of its faces together."]}}